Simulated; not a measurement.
{"formula": "Ag2HgGeSeS3", "space_group": "Cm", "property": "electric field gradients and quadrupole couplings", "method": {"name": "r²SCAN", "program": "dft", "known_error": "These runs use's own PAW data, which differ from the ground state's."}, "notes": ["The gradients are for atoms at rest. Vzz is the tensor's principal value of largest size. A coupling is the size of eQVzz/h, for the isotope's tabulated quadrupole moment Q (Stone, IAEA, INDC(NDS)-0833, 2021). A site's number counts its element's sites in the structure's order.", "Spin–orbit coupling is left out, which can move the gradients at and beside Hg. In our tests it moved some heavy elements' by next to nothing, and Bi's in Bi₂Se₃ by over half.", "We haven't compared a gradient at Hg with measurement, so the known error doesn't cover it.", "The remaining notes are on the crystal's structure and ground state.", "The ground state's two gaps alone don't show whether spin–orbit coupling has inverted the bands.", "r²SCAN puts Cu's and Ag's filled d levels too high, so such a compound's gap is typically 0.6 to 1.1 eV too narrow, and can close."], "caution": "Some of these results are doubtful; see the notes after them.", "values": {"sites": {"Ag": {"Vzz_1e21_V_per_m2": -5.53, "asymmetry": 0.9}, "Hg": {"Vzz_1e21_V_per_m2": 17.2, "asymmetry": 0.34, "Vzz_axis": "at 44° to its shortest bond (to S)", "isotope": "201Hg", "quadrupole_coupling_size_MHz": 161, "highest_NQR_line_MHz": 82.3}, "Ge": {"Vzz_1e21_V_per_m2": 1.06, "asymmetry": 0.51, "isotope": "73Ge", "quadrupole_coupling_size_MHz": 5.0, "highest_NQR_line_MHz": 0.816}, "Se": {"Vzz_1e21_V_per_m2": -28.4, "asymmetry": 0.95}, "S1": {"Vzz_1e21_V_per_m2": 13.0, "asymmetry": 0.77, "isotope": "33S", "quadrupole_coupling_size_MHz": 21.9, "highest_NQR_line_MHz": 12.0}, "S2": {"Vzz_1e21_V_per_m2": 12.3, "asymmetry": 0.58, "isotope": "33S", "quadrupole_coupling_size_MHz": 20.7, "highest_NQR_line_MHz": 10.9}}}, "structure": {"cell": {"a": 8.126, "b": 7.98, "c": 7.122, "beta": 124.19}, "sites": [["Ag", "4b", 0, 0.2254, 0], ["Hg", "2a", 0.4699, 0, 0.4894], ["Ge", "2a", 0.9721, 0, 0.4809], ["Se", "2a", 0.3249, 0, 0.7403], ["S", "2a", 0.858, 0, 0.7019], ["S", "4b", 0.3693, 0.2762, 0.2513]], "relaxed_in": "r²SCAN", "starting_structure": "a calculated one from the Open Quantum Materials Database"}, "ground_state": {"method": "r²SCAN", "program": "dft", "energy_above_hull_meV_per_atom": 13, "magnetic_order": "none"}, "notes_on_the_results": {"notes": ["Where the asymmetry is near 1, Vzz's sign and axis say little."]}, "run_times": {"this_property": ["r²SCAN single point with electric field gradients (8 atoms, 200 k-points): 19 s on 4 vCPUs (Intel Xeon)."]}}